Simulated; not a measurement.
{"formula": "MgSb2F12", "space_group": "C2", "property": "band gap under pressure", "method": {"name": "r²SCAN+rVV10, from cells of slightly less and more volume with the shape and atoms relaxed, at 0 K", "program": "dft", "known_error": "In our tests of r²SCAN on nine mostly stiff crystals without moments, the gap's dE/d ln V was on average 1.0 eV from the measured one and its dE/dP 7 meV per GPa, though a soft crystal's error per GPa can be many times that."}, "notes": ["Its molecules, chains or layers are only weakly bound to one another, so the modulus, and any slope per GPa, is rough.", "The slopes leave out spin–orbit coupling, which can change them.", "The remaining notes are on the crystal's structure and ground state.", "The gap of a halide in r²SCAN+rVV10 is typically 25 to 35% too narrow, by our tests."], "caution": "Some of these results are doubtful; see the notes after them.", "values": {"gap_slope_with_pressure_meV_per_GPa": -5.4, "gap_slope_with_log_volume_eV": 0.15, "least_direct_gap_slope_with_log_volume_eV": 0.4, "hydrostatic_bulk_modulus_GPa": 28.0}, "structure": {"cell": {"a": 4.894, "b": 8.456, "c": 9.285, "beta": 100.61}, "sites": [["Mg", "2a", 0, 0, 0], ["Sb", "4c", 0.0932, 0.6668, 0.2653], ["F", "4c", 0.0931, 0.8254, 0.8723], ["F", "4c", 0.1255, 0.5188, 0.872], ["F", "4c", 0.1487, 0.1558, 0.8724], ["F", "4c", 0.1986, 0.6712, 0.6326], ["F", "4c", 0.202, 0.3289, 0.6339], ["F", "4c", 0.2149, 0.0009, 0.6329]], "relaxed_in": "r²SCAN+rVV10", "starting_structure": "a guess, made by putting other elements into another crystal's structure, and relaxing or resizing it with learned potentials"}, "ground_state": {"method": "r²SCAN+rVV10", "program": "dft", "energy_above_hull_meV_per_atom": 9, "band_gap_eV": 5.38, "band_gap_with_spin_orbit_eV": 5.39, "magnetic_order": "none"}, "notes_on_the_results": {"notes": ["With 2% less and more volume (steps of 0.02 in ln V), and the shape and atoms relaxed, the pressure changes by +0.61 and −0.51 GPa, which is a bulk modulus of 28.0 GPa. Each 1% of volume changes a by 0.31%, b by 0.33% and c by 0.37%, and the angles too.", "The r²SCAN+rVV10 gap changes by −2 meV when squeezed and by +4 meV when stretched, so dE/d ln V is 0.15 eV and dE/dP is −5.4 meV per GPa.", "The least direct gap changes by −8 meV when squeezed and by +9 meV when stretched, so its dE/d ln V is 0.40 eV and its dE/dP is −14.4 meV per GPa.", "A slope of under 1 eV in the volume is within the method's error, so even its sign is unsure.", "The remaining notes are on the crystal's structure and ground state.", "The crystal's relaxation began in space group P1 with 15 atoms in the primitive cell, and ended within 0.03 Å of the higher symmetry of space group C2.", "The crystal lies 9 meV per atom above another structure of this formula, one built by analogy with a form of MnSb₂F₁₂, in space group P-1."]}, "run_times": {"this_property": ["r²SCAN+rVV10 relaxation in a fixed cell, 9 runs (15 atoms, 224 k-points): from 19 s (1 step) to 53 s (5 steps) on 16 vCPUs (AMD EPYC), summing to 5.7 min.", "r²SCAN+rVV10 single point with band energies, 3 runs (15 atoms, 60 k-points): from 9 s (bands at 90 k-points) to 19 s (bands at 94 k-points) on 16 vCPUs (AMD EPYC), summing to 39 s.", "Together these used 1.7 vCPU-hours."]}}